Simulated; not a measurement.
{"formula": "Y2Pd3Zn", "space_group": "P6_3/mmc", "property": "relaxed structure and formation energy", "method": {"name": "r²SCAN", "program": "dft", "known_error": "On alloys and other crystals with few anions or none in our tests, it missed measured formation enthalpies by 0.05 eV per atom and volumes by 1.5% on average. Its competing phases and elements may have used any of our builds. Put on one zero, their energies agreed within 0.13 meV per atom in nine of ten, but about one magnetic run in fifty ended in another state."}, "notes": ["A learned potential took the relaxation's first steps, and DFT finished it. No distortion of lower symmetry was looked for, except any that an order of spins or orbitals brings, so the crystal may be unstable against one.", "The hull is built from a list of measured and predicted phases of these elements, in the same method. Most of those were relaxed by a learned potential and then loosely by DFT, which in a few left the potential's cell as it was.", "In our tests the cohesive energies of 22 transition metals missed by 0.4 eV per atom on average, and a compound carries its elements' errors in proportion.", "The states at the Fermi level are averaged over about 0.1 eV.", "The formation energy is relative to hcp Y (ferromagnetic in r²SCAN, unlike the real metal; the moments lower that metal by about 40 meV per Y atom), fcc Pd (ferromagnetic in r²SCAN, unlike the real metal; the moments lower that metal by about 10 meV per Pd atom) and hcp Zn.", "Our list of phases has no other structure of this formula, so none was compared."], "structure": {"cell": {"a": 5.574, "c": 8.275}, "sites": [["Y", "4f", "1/3", "2/3", 0.0557], ["Pd", "6h", 0.8324, 0.6648, 0.25], ["Zn", "2a", 0, 0, 0]], "relaxed_in": "r²SCAN", "before_relaxation": {"source": "a calculated one from the Alexandria database", "space_group": "P6_3/mmc", "cell": {"a": 5.587, "c": 8.409}, "sites": [["Y", "4f", "1/3", "2/3", 0.0571], ["Pd", "6h", 0.8321, 0.6642, 0.25], ["Zn", "2a", 0, 0, 0]]}}, "values": {"formation_energy_eV_per_atom": -0.801, "energy_above_hull_meV_per_atom": 54, "cohesive_energy_eV_per_atom": 4.47, "band_gap_eV": 0.0, "states_at_fermi_level_per_eV_per_atom": 0.55, "unenhanced_sommerfeld_coefficient_mJ_per_K2_per_mol_of_atoms": 1.29, "density_g_per_cm3": 8.39, "volume_Å3_per_atom": 18.56, "magnetic_order": "none", "dimensions_of_bonding": 3, "is_polar": false, "nearest_neighbours_Å": {"Pd–Zn": 2.63, "Y–Pd": 2.99}, "neighbours": {"Y": "9 Pd (3 at 2.99 and 6 at 3.22 Å), 4 Y (1 at 3.21 and 3 at 3.35 Å) and 3 Zn at 3.25 Å", "Pd": "2 Zn at 2.63 Å, 4 Pd (2 at 2.77 and 2 at 2.80 Å) and 6 Y (2 at 2.99 and 4 at 3.22 Å) [icosahedron]", "Zn": "6 Pd at 2.63 Å and 6 Y at 3.25 Å [icosahedron]"}, "lowest_mixture_of_other_formulas": [{"formula": "Y3Pd5Zn", "space_group": "Cmcm", "share_of_atoms": 0.75, "formation_energy_eV_per_atom": -0.884, "structure_is_by_analogy": true}, {"formula": "YPdZn", "space_group": "Pnma", "share_of_atoms": 0.25, "formation_energy_eV_per_atom": -0.771, "structure_is_from": "the Materials Project"}], "energy_above_that_mixture_meV_per_atom": 54}, "notes_on_the_results": {"notes": ["No lower state came from starting with parallel or opposed spins."]}, "run_times": {"relaxation_and_ground_state": ["The learned potential PET-MAD, first guess at the structure, which DFT may not use (12 atoms): 14 s on 4 vCPUs (AMD EPYC).", "r²SCAN single point, 10 runs (12 atoms): from 8 s (245 k-points, light settings) to 20 s (245 k-points, spin-polarised, light settings) on 4 vCPUs (AMD EPYC), summing to 2.3 min.", "r²SCAN single point, 2 runs (24 atoms, 120 k-points, spin-polarised, light settings): 20 to 29 s each on 16 vCPUs (AMD EPYC).", "r²SCAN relaxation, 2 runs (12 atoms): 11 s (245 k-points, 5 steps) and 11 s (486 k-points, 6 steps) on 16 vCPUs (AMD EPYC).", "r²SCAN single point with band energies (12 atoms, 245 k-points, bands at 95 k-points): 10 s on 16 vCPUs (AMD EPYC).", "Together these used 32 vCPU-minutes."]}}